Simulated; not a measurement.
{"material": "amorphous Ge₁₆Si₁₁P₆Se₆₇", "nominal_atomic_percent": {"Ge": 16.0, "P": 6.0, "Se": 67.0, "Si": 11.0}, "how_its_cells_were_made": "A learned potential (a NEP) cooled 6 melts of about 100 atoms (starting temperature 1200 K) at 0.7 K/ps, under 0.3 GPa, and another, PET-MAD, annealed them. VASP, in r²SCAN+rVV10 without spin, then relaxed each glass's atoms and volume at 0 K. The melts were cooled under a load, which was chosen to bring six trial glasses near their measured densities. So fast a quench leaves more disorder than a real glass has, and the composition may really crystallise or unmix.", "cell": "Number 3 of 6. One cell's values scatter about the glass's.", "atoms_in_the_cell": {"Ge": 16, "P": 6, "Se": 67, "Si": 11}, "structure": {"method": "A learned potential's quench, last relaxed in r²SCAN+rVV10 by our DFT code.", "cubic_cell_side_angstrom": 14.601, "positions_angstrom": {"Ge": [[6.51, 6.53, 9.6], [4.08, 13.78, 8.38], [14.09, 3.42, 12.97], [10.14, 7.42, 14.44], [9.29, 2.4, 10.28], [7.86, 14.1, 12.54], [13.7, 5.69, 9.81], [5.8, 1.41, 2.88], [11.33, 10.59, 6.32], [7.3, 13.88, 1.43], [7.53, 14.42, 8.9], [3.03, 5.83, 4.93], [8.62, 9.28, 2.23], [13.06, 11.31, 9.53], [11.79, 9.72, 12.59], [13.46, 0.54, 0.29]], "P": [[2.9, 3.76, 12.46], [12.04, 7.75, 1.23], [13.21, 7.17, 6.23], [1.14, 13.94, 5.71], [11.78, 5.85, 7.28], [0.01, 10.77, 6.18]], "Se": [[9.35, 5.18, 0.13], [12.46, 2.64, 14.5], [4.01, 11.54, 9.15], [9.17, 11.58, 6.03], [2.52, 8.02, 5.73], [8.08, 6.32, 7.82], [8.24, 12.55, 14.3], [12.33, 13.21, 14.02], [4.02, 0.21, 10.54], [6.93, 10.69, 3.13], [7.81, 3.93, 3.22], [13.31, 4.26, 7.95], [6.41, 1.24, 13.26], [8.21, 8.89, 14.57], [9.3, 4.65, 10.98], [4.04, 5.8, 12.19], [1.81, 4.16, 6.04], [2.37, 6.15, 2.68], [5.31, 5.3, 5.12], [7.05, 8.19, 6.82], [7.57, 1.6, 0.69], [8.66, 14.03, 3.4], [4.17, 3.06, 2.16], [10.63, 7.72, 12.13], [0.25, 9.26, 2.81], [12.58, 4.5, 11.54], [6.6, 8.79, 10.41], [10.99, 10.58, 8.67], [7.6, 9.76, 8.46], [3.72, 9.66, 2.52], [12.91, 12.2, 5.6], [4.54, 11.78, 12.95], [6.94, 5.02, 11.42], [2.13, 0.23, 7.56], [8.96, 7.24, 3.38], [10.45, 10.78, 2.6], [1.09, 7.05, 9.9], [2.06, 0.44, 3.95], [10.63, 1.83, 8.43], [12.55, 9.78, 0.2], [9.99, 0.71, 12.17], [2.36, 3.54, 10.2], [13.72, 9.84, 11.25], [1.15, 0.79, 14.31], [4.33, 6.45, 8.52], [0.59, 1.45, 12.14], [5.0, 13.85, 1.89], [1.85, 11.83, 5.31], [10.25, 11.46, 11.83], [5.88, 6.27, 1.4], [6.06, 14.04, 7.08], [12.9, 13.64, 10.19], [13.3, 5.92, 4.27], [13.16, 14.51, 2.55], [13.61, 2.1, 5.48], [1.85, 9.24, 13.85], [9.86, 14.21, 8.38], [1.64, 12.32, 0.89], [11.93, 7.15, 9.18], [1.35, 12.48, 11.72], [11.48, 8.43, 5.31], [0.37, 3.39, 2.53], [7.05, 1.97, 9.72], [1.22, 4.96, 13.47], [0.5, 11.33, 8.35], [13.26, 6.11, 0.57], [7.23, 12.8, 10.66]], "Si": [[8.81, 11.79, 3.79], [5.61, 4.63, 2.96], [11.49, 13.39, 11.93], [8.05, 5.77, 1.88], [2.33, 11.44, 13.5], [14.59, 1.4, 3.54], [2.94, 5.73, 10.15], [2.21, 8.28, 3.5], [1.81, 10.11, 1.37], [14.57, 4.06, 4.69], [3.54, 12.64, 11.1]]}}, "density": {"method": "The volume that VASP's r²SCAN+rVV10 gave after the learned potential's quench.", "known_error": "It was about 4% under the measured density in 32 chalcogenide glasses and films.", "g_per_cm3": 3.71}, "thermal_conductivity": {"method": "Calculated by the harmonic theory of Allen and Feldman, in r²SCAN+rVV10 without spin, by our plane-wave PAW DFT code. That relaxed the cell's atoms again at its volume, to 0.003 eV/Å, and found its force constants by perturbation theory, at 300 eV and Γ. They were interpolated to 4×4×4 wavevectors, with the long-ranged forces of the Born charges. A mode's diffusivity sums its couplings to the others by the heat flux, and we gave that sum's delta function a Gaussian's standard deviation of 0.44 meV, which is four spacings of the lower half of the modes. The modes have Bose–Einstein statistics, and the structure is frozen at every temperature. Anharmonicity, the long free paths of sound waves, any electrons' heat and a film's interfaces are left out.", "known_error": "It usually reads low, and it failed its check on changes. For about 35 chalcogenide glasses and films at room temperature, it gave a median of about 0.75 of the measured value, and 0.6 to 1.15 for eight in ten. Most bulk selenides read about 0.7, as did Ge₂Sb₂Te₅, the best-measured film, while one laboratory's films and two Te-rich glasses mostly read high. It followed the changes among bulk Ge–Ga–Se glasses, but among like tellurides it did worse than assuming none. Other temperatures are unchecked, and many such glasses soften or crystallise below 600 K.", "at_300_k_w_per_m_k": 0.126, "along_x_y_and_z_at_300_k_w_per_m_k": [0.121, 0.133, 0.124], "by_temperature_w_per_m_k": {"100 K": 0.112, "150 K": 0.119, "200 K": 0.123, "250 K": 0.125, "300 K": 0.126, "400 K": 0.127, "500 K": 0.128, "600 K": 0.128}}, "dielectric_response": {"method": "Perturbation theory in r²SCAN+rVV10 by our DFT code, on one shifted k-point, with the ions' part from the harmonic modes at Γ. One soft mode can dominate that part in a cell.", "known_error": "These weren't checked against measurements, and defect levels in a quenched cell's gap can inflate them. In 99 chalcogenide cells the electronic constant was a median 6% above that of a method in VASP, and the static one 9%. In this cell, the program warned that the k-points may be too few for this response.", "electronic_dielectric_constant": 5.67, "static_dielectric_constant": 7.57, "mean_born_charges_e": {"Ge": 2.26, "P": 0.98, "Se": -1.0, "Si": 2.29}}, "run_times": ["r²SCAN+rVV10 relaxation, perturbation theory with a field and Allen–Feldman sums in our DFT code (100 atoms): 1,010 s on 16 vCPUs (AMD EPYC)."]}